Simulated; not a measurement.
{"formula": "La2Ir3ZnGe4", "space_group": "P-4m2", "property": "plasma frequency and Fermi velocity", "method": {"name": "r²SCAN", "program": "The DFT code and BoltzTraP2 26.3.1", "known_error": "In our tests on 28 metals, its plasma frequencies missed the measured ones by 13% in the median and were mostly too high, most of all in the magnets Fe and FeSn, at 1.7 and 2.6 times the measured."}, "notes": ["BoltzTraP2 interpolated the bands from 660 irreducible k-points. The sums over the Fermi surface are at 300 K, without spin–orbit coupling. The plasma frequency is Drude's, unscreened. All electrons are taken to have one mean free path λ, which isn't calculated. Correlations that make electrons heavier are left out."], "values": {"plasma_frequency_eV": 3.77, "rms_fermi_velocity_1e5_m_per_s": 4.32, "resistivity_times_mean_free_path_1e-16_ohm_m2": 16.0, "lowest_plasma_frequency_eV": 1.9, "highest_plasma_frequency_eV": 4.41, "resistivity_times_mean_free_path_along_best_axis_1e-16_ohm_m2": 12.0, "resistivity_times_mean_free_path_along_worst_axis_1e-16_ohm_m2": 47.2}, "structure": {"cell": {"a": 4.326, "c": 10.166}, "sites": [["La", "2g", 0, 0.5, 0.2559], ["Ir", "1a", 0, 0, 0], ["Ir", "2g", 0, 0.5, 0.6221], ["Zn", "1b", 0.5, 0.5, 0], ["Ge", "1c", 0.5, 0.5, 0.5], ["Ge", "1d", 0, 0, 0.5], ["Ge", "2g", 0, 0.5, 0.864]], "relaxed_in": "r²SCAN", "starting_structure": "a calculated one from the Alexandria database"}, "ground_state": {"method": "r²SCAN", "program": "dft", "energy_above_hull_meV_per_atom": 52, "magnetic_order": "none"}, "notes_on_the_results": {"notes": ["The plasma frequency is 4.41 eV in the ab plane and 1.90 along c, with a root mean square of 3.77. On their own k-mesh, these sums have 0.55 states per eV and atom at the Fermi level.", "The resistivity times λ is 12.0 × 10⁻¹⁶ Ω m² in the ab plane and 47.2 along c, with a harmonic mean of 16.0."]}, "run_times": {"this_property": ["r²SCAN single point with band energies (10 atoms, 256 k-points, bands at 50 k-points): 26 s on 4 vCPUs (AMD EPYC).", "r²SCAN single point with band energies, 6 runs (10 atoms, 256 k-points): from 18 s (bands at 126 k-points) to 39 s (bands at 660 k-points) on 16 vCPUs (AMD EPYC), summing to 2.7 min.", "BoltzTraP2, band interpolation and Boltzmann transport, 4 runs (10 atoms, 7 bands): from 5 s (50 irreducible k-points) to 8 s (660 irreducible k-points) on 4 vCPUs (AMD EPYC), summing to 24 s.", "Together these used 46 vCPU-minutes."]}}